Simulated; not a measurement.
{"formula": "SrTmAgSe3", "space_group": "P2_1/m", "property": "electric field gradients and quadrupole couplings", "method": {"name": "r²SCAN+rVV10", "program": "our DFT code", "known_error": "In our tests on 74 crystals, 83 quadrupole couplings of various elements lay typically 10% from the measured ones, and within 25% four times in five, though small ones can be far off."}, "notes": ["The gradients are for atoms at rest. Vzz is the tensor's principal value of largest size. A coupling is the size of eQVzz/h, for the isotope's tabulated quadrupole moment Q (Stone, IAEA, INDC(NDS)-0833, 2021). A site's number counts its element's sites in the structure's order.", "Any hyperfine field from the 4f moments of Tm is left out.", "The remaining notes are on the crystal's structure and ground state.", "Tm is calculated as trivalent, with its 4f electrons held in the core, so their moment and levels are left out. Its PAW file is pslibrary's, regenerated with an added f projector that was set by agreement with VASP.", "Tm's empty 4f level may really lie below the conduction band, and narrow the gap.", "r²SCAN+rVV10 puts Cu's and Ag's filled d levels too high, so such a compound's gap is typically 0.6 to 1.1 eV too narrow, and can close."], "caution": "Some of these results are doubtful; see the notes after them.", "values": {"sites": {"Ag": {"Vzz_1e21_V_per_m2": 3.36, "asymmetry": 0.03}, "Sr": {"Vzz_1e21_V_per_m2": -1.81, "asymmetry": 0.91, "Vzz_axis": "along b", "isotope": "87Sr", "quadrupole_coupling_size_MHz": 13.3, "highest_NQR_line_MHz": 2.07}, "Tm": {"Vzz_1e21_V_per_m2": null}, "Se1": {"Vzz_1e21_V_per_m2": 9.43, "asymmetry": 0.3}, "Se2": {"Vzz_1e21_V_per_m2": -3.39, "asymmetry": 0.43}, "Se3": {"Vzz_1e21_V_per_m2": 14.2, "asymmetry": 0.71}}}, "structure": {"cell": {"a": 8.27, "b": 4.115, "c": 9.234, "beta": 104.93}, "sites": [["Ag", "2e", 0.0904, 0.25, 0.0862], ["Sr", "2e", 0.2047, 0.25, 0.7475], ["Tm", "2e", 0.678, 0.25, 0.6635], ["Se", "2e", 0.0972, 0.25, 0.3717], ["Se", "2e", 0.5594, 0.25, 0.3471], ["Se", "2e", 0.7325, 0.25, 0.9784]], "relaxed_in": "r²SCAN+rVV10", "starting_structure": "a calculated one from the Alexandria database"}, "ground_state": {"method": "r²SCAN+rVV10", "program": "our DFT code", "energy_above_hull_meV_per_atom": 1, "magnetic_order_without_4f_moments": "none"}, "notes_on_the_results": {"notes": ["In 10²¹ V/m², Vzz comes out as −4.44 (asymmetry 0.93) at Tm. That isn't given as a value, since the 4f electrons are frozen as a round shell, which leaves out their own gradient.", "Where the asymmetry is near 1, Vzz's sign and axis say little."]}, "run_times": {"this_property": ["Our DFT code, r²SCAN+rVV10 single point with electric field gradients (12 atoms, 144 k-points): 60 s on 16 vCPUs (Intel Xeon)."]}}